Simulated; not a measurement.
{"material": "amorphous In₈₀Zn₂₀ oxide", "nominal_atomic_percent": {"In": 33.33, "O": 58.33, "Zn": 8.33}, "how_its_cells_were_made": "The learned potential PET-MAD-S 1.6 cooled 6 melts of about 102 atoms (starting temperature 3200 to 3900 K) at 71 to 210 K/ps, with its pressure corrected to DFT's, to 45% of their starting temperature, and then to 300 K in a few ps. VASP, in r²SCAN+rVV10 without spin, then relaxed each glass's atoms and volume at 0 K. Springs kept the hot anions from pairing. So fast a quench leaves more disorder than a real glass has, and the composition may really crystallise or unmix.", "cell": "Number 2 of 6. One cell's values scatter about the glass's.", "atoms_in_the_cell": {"In": 34, "O": 60, "Zn": 9}, "structure": {"method": "A learned potential's quench, last relaxed in r²SCAN+rVV10 by our DFT code.", "cubic_cell_side_angstrom": 11.05, "positions_angstrom": {"In": [[1.14, 10.81, 8.7], [2.98, 5.24, 10.13], [3.0, 7.52, 8.23], [4.28, 10.28, 7.49], [4.26, 1.84, 2.6], [6.13, 3.75, 4.71], [5.63, 5.75, 7.23], [0.53, 1.02, 2.78], [10.22, 3.49, 4.55], [0.53, 6.42, 3.99], [7.28, 8.79, 5.92], [1.82, 2.23, 10.63], [9.43, 8.99, 9.27], [3.0, 7.19, 2.13], [3.83, 2.63, 7.58], [0.14, 6.12, 9.5], [9.8, 1.24, 10.43], [8.1, 5.88, 4.22], [7.94, 0.7, 3.34], [6.62, 8.22, 2.18], [4.04, 10.22, 11.01], [4.4, 10.06, 3.64], [9.84, 0.52, 6.02], [5.52, 5.23, 1.57], [0.79, 8.66, 0.53], [9.57, 9.05, 3.36], [8.66, 3.34, 7.4], [6.04, 7.72, 9.86], [0.79, 3.94, 7.3], [2.49, 4.09, 4.33], [7.08, 0.74, 8.6], [6.98, 10.97, 0.58], [10.97, 4.16, 1.44], [2.34, 0.85, 5.52]], "O": [[0.36, 1.78, 9.14], [3.03, 8.61, 3.93], [5.89, 9.13, 0.38], [0.04, 1.97, 0.92], [2.68, 0.73, 7.57], [6.13, 5.9, 5.12], [3.45, 3.26, 9.47], [0.59, 11.03, 4.94], [0.95, 3.18, 3.16], [4.36, 9.06, 9.16], [9.08, 4.54, 0.46], [6.27, 1.64, 4.13], [8.51, 7.35, 2.72], [4.27, 11.0, 5.47], [8.61, 10.23, 4.85], [5.12, 0.05, 1.97], [2.8, 9.03, 1.13], [6.44, 10.16, 7.12], [0.56, 4.89, 5.41], [1.97, 5.42, 8.19], [7.68, 7.94, 8.59], [7.99, 1.39, 6.73], [5.6, 0.71, 10.28], [7.41, 5.02, 8.18], [10.34, 10.26, 7.57], [3.59, 5.54, 0.98], [11.03, 8.25, 4.77], [2.46, 0.24, 10.3], [7.99, 9.96, 2.16], [8.16, 1.51, 1.32], [0.15, 9.96, 2.37], [4.45, 7.45, 6.64], [5.32, 1.27, 7.64], [2.63, 0.75, 3.39], [2.67, 6.09, 4.03], [2.36, 2.91, 6.05], [6.1, 8.94, 4.18], [3.42, 2.49, 0.89], [4.36, 3.67, 3.51], [10.93, 10.1, 10.32], [0.86, 7.04, 2.01], [6.86, 6.63, 0.51], [10.45, 7.52, 8.06], [8.32, 10.74, 9.95], [5.06, 3.88, 6.53], [10.5, 2.52, 6.45], [10.1, 4.77, 8.21], [5.04, 6.97, 2.72], [10.04, 7.46, 10.82], [6.23, 3.74, 0.2], [1.98, 9.17, 7.44], [9.74, 1.56, 3.84], [1.02, 4.45, 10.76], [4.69, 6.23, 9.14], [8.28, 4.03, 5.36], [1.85, 7.28, 10.08], [7.05, 4.47, 2.85], [8.3, 2.43, 9.35], [10.01, 5.11, 3.17], [8.54, 7.2, 5.81]], "Zn": [[8.8, 6.44, 7.63], [0.19, 8.64, 6.69], [4.47, 7.09, 4.7], [7.81, 3.36, 1.46], [6.18, 0.81, 5.91], [4.89, 2.48, 10.65], [1.36, 9.45, 3.93], [7.67, 4.27, 9.99], [8.8, 6.47, 0.88]]}}, "density": {"method": "The volume that VASP's r²SCAN+rVV10 gave after the learned potential's quench.", "known_error": "It was 4% from the measured density (root mean square) in 45 oxide glasses and dense films.", "g_per_cm3": 6.71}, "thermal_conductivity": {"method": "Calculated by the harmonic theory of Allen and Feldman, in r²SCAN+rVV10 without spin, by our plane-wave PAW DFT code. That relaxed the cell's atoms again at its volume, to 0.003 eV/Å, and found its force constants by perturbation theory, at 500 eV and Γ. They were interpolated to 4×4×4 wavevectors, with the long-ranged forces of the Born charges. A mode's diffusivity sums its couplings to the others by the heat flux, and we gave that sum's delta function a Gaussian's standard deviation of 0.95 meV, which is four spacings of the lower half of the modes. The modes have Bose–Einstein statistics, and the structure is frozen at every temperature. Anharmonicity, the long free paths of sound waves, any electrons' heat and a film's interfaces are left out.", "known_error": "It usually reads low, and it failed its check on films. For about 55 bulk oxide glasses at room temperature, it gave a median 0.8 of the measured value, and 0.65 to 1.1 for eight in ten. About a quarter of those were measured as diffusivities, which we multiplied by our own heat capacities. For 19 oxide and nitride films the median was 0.8 too, but that range was 0.5 to 1.6, and it predicted the changes between one laboratory's films no better than assuming none. In–Zn and In–Ga–Zn oxides read 0.45 to 0.75, and no oxide of Hf or Zr could be checked. Other temperatures are nearly unchecked, and the cold values can be much lower still, as Si₃N₄'s was at 100 K.", "at_300_k_w_per_m_k": 0.79, "along_x_y_and_z_at_300_k_w_per_m_k": [0.776, 0.788, 0.806], "by_temperature_w_per_m_k": {"100 K": 0.441, "150 K": 0.583, "200 K": 0.681, "250 K": 0.746, "300 K": 0.79, "400 K": 0.842, "500 K": 0.87, "600 K": 0.886}}, "dielectric_response": {"method": "Perturbation theory in r²SCAN+rVV10 by our DFT code, on a shifted 2×2×2 mesh, with the ions' part from the harmonic modes at Γ. One soft mode can dominate that part in a cell.", "known_error": "These weren't themselves checked against measurements. In 356 oxide cells both constants were a median 2% above those of a method in VASP, whose static constant erred by about 25% against measured oxides. That one was 1.6 to 1.8 times too high for five of nine films with much La or Zr, and only 0.4 to 0.6 of the four highest measured constants, those of Nb₂O₅, SrTa₂O₆, LaLuO₃ and a bismuth borate.", "electronic_dielectric_constant": 4.58, "static_dielectric_constant": 15.0, "mean_born_charges_e": {"In": 3.24, "O": -2.16, "Zn": 2.16}}, "notes_on_the_results": {"remarks": ["1 of the 6 melts showed Bragg peaks at first, and ended amorphous only when cooled again, faster."]}, "run_times": ["r²SCAN+rVV10 relaxation, perturbation theory with a field and Allen–Feldman sums in our DFT code (103 atoms): 810 s on 16 vCPUs (AMD EPYC)."]}